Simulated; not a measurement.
{"material": "amorphous SiO₂/largely crystalline HfO₂ with an oxide layer of 50% C and 50% Dy", "family": "dipole layers between amorphous silica and largely crystalline hafnia", "design": {"dopant": "Dy", "codopant": "C", "share": 50}, "added_cations_1e14_per_cm2": {"C": 3.63, "Dy": 3.63}, "method": "Learned potentials made this structure. NEP89 quenched the two films, and PET-MAD relaxed them, and then, with every mass set to 25 u, melted the middle of the stack at 5000 K, held it at 3200 K for 4.5 ps, cooled it to 1400 K in 9 ps and then to 100 K, and relaxed it. r²SCAN in our DFT code at 500 eV (PAW, Γ point, dipole correction) then relaxed it for up to 12 steps, towards 0.12 eV/Å. Atoms tagged 0 stayed where the potentials put them, and those tagged 2 moved as one body. The undoped stacks' and crystalline oxides' values were calculated beforehand in our DFT code, with the same PAW files. A threshold shift is the vacuum step of a blank, which is the same stack with a layer of HfO₂, less this stack's. The learned potential is poor for open 4f shells, so it melted Y in place of Dy, and only the DFT relaxation tells the two apart. There Dy is trivalent, with its 4f electrons held in the core, so their levels are left out of the gap. In trials with C alone, no chain of bonds joined the silica to the hafnia in 12 of 16 cells. The shift of such a cell is that of two separate faces with the oxide between them, and not of a bonded gate stack. About half of the carbon was free CO₂.", "check_against_measurements": "This method missed its check: for six elements, differences between mean shifts were 0.32 V off, where 0.25 was allowed and predicting no change gives 0.44. That supports a large change's direction, and not its size. The other quantities are unchecked. No measured shift was compared for C. Measured with Dy alone, in other stacks: about −0.25 V from a 1 nm cap, of which an unknown share reached the interface (Van Elshocht et al., Journal of Vacuum Science and Technology B 27, 209, 2009).", "limits": "There is no silicon channel, gate metal or fixed charge, and the layer was put at the interface by hand. The potentials have no explicit long-range electrostatics. PET-MAD's energies favour large dipoles more than r²SCAN's do, so it probably exaggerates differences between layers. The slab's free faces can set its gap. The melt's height is fixed by an assumed volume for each oxide, which the added thickness mostly repeats.", "note": "This is one small glass. Its step scatters from glass to glass by 0.6 to 1.2 V, depending on the layer, so only the mean of many is a prediction. A state's shares are as our DFT code divides it among the atoms, and another division would give other shares.", "caution": "Some of these results are doubtful; see the notes after them.", "zero_of_the_shifts": "The blank only adds HfO₂ to HfO₂, which should shift nothing, yet its vacuum step lies 0.26 ± 0.05 V from that of the stack with no layer, for an unknown cause. So the zero of these shifts is unsure by about that much, and those from the blank were mostly more negative than the measured ones.", "threshold_shift_of_all_cells_V": {"mean": -0.302, "standard_error": 0.087, "cells": 124, "mean_from_the_stack_with_no_layer": -0.033}, "r2SCAN": {"vacuum_step_hafnia_less_silica_eV": -2.058, "slab_gap_eV": 3.963, "highest_filled_state_shares": {"O": 0.95, "Si": 0.01, "Hf": 0.01, "C": 0.02, "Dy": 0.02}, "lowest_empty_state_shares": {"O": 0.4, "Si": 0.0, "Hf": 0.6, "C": 0.0, "Dy": 0.0}, "threshold_shift_V": 0.67, "largest_force_left_eV_per_angstrom": 0.362, "dopants": {"C": {"effective_coordination_number": 2.47, "oxygen_bond_angstrom": 1.221, "share_of_its_oxygens_on_Si": 0.0, "share_of_its_oxygens_on_Hf": 0.3}, "Dy": {"effective_coordination_number": 5.65, "oxygen_bond_angstrom": 2.268, "share_of_its_oxygens_on_Si": 0.09, "share_of_its_oxygens_on_Hf": 0.74}}, "Si_O_Si_bridges": 47, "oxygens_on_one_Si": 2, "O_O_bonds": 0}, "structure_from_the_learned_potentials": {"cell_angstrom": [10.5, 10.5, 30.0], "elements": "O O O Si O O Si Si O O O O O O Si O O Si Si O O O Si O O Si Si Si Si O O O Si Si O O O O O O O O O Si O Si O O O O O O Si Si Si O Si O Si O Si O O Si O Si Si O O O O O O O Hf O O O Hf O O O Hf O O O O Hf Hf Hf O Hf Hf Hf O Hf Hf O Hf O Hf Hf O O O Hf Hf O O O O O Hf O O O Hf O O O Hf Hf O Hf O Hf Hf O O O O O O O O O Hf O O O O O O O O O O O C O Dy O Dy O O O Dy O C C O O C Dy O O", "tags": "0010101110110011100001100000111101010111100011001100110001111111000011002121222112111212221121211121112122122111121222122221211111122211222212121111111111111111111111", "positions_angstrom": [[1.993, 1.491, 8.984], [4.124, 2.274, 7.587], [1.894, 9.277, 12.417], [9.264, 4.665, 6.062], [8.69, 8.91, 10.139], [5.684, 2.677, 5.555], [4.836, 10.106, 9.652], [3.842, 4.252, 11.145], [8.192, 0.887, 10.464], [8.797, 4.752, 7.617], [7.39, 8.413, 12.413], [0.94, 5.725, 9.788], [2.145, 7.383, 8.047], [10.11, 0.345, 8.739], [6.448, 5.493, 10.561], [9.958, 8.55, 12.712], [3.54, 3.656, 9.698], [0.971, 0.713, 7.976], [4.201, 2.12, 5.981], [4.209, 0.537, 5.619], [8.827, 8.846, 6.072], [4.62, 3.138, 12.001], [8.695, 10.328, 9.342], [0.707, 1.694, 6.693], [6.186, 9.282, 6.051], [2.077, 8.446, 6.814], [9.853, 7.606, 6.382], [4.667, 9.713, 6.44], [4.869, 1.577, 11.715], [4.398, 9.008, 13.307], [7.519, 4.911, 11.646], [6.587, 4.625, 9.191], [0.854, 7.152, 9.011], [8.797, 3.918, 11.428], [7.365, 2.613, 7.686], [4.897, 5.484, 11.048], [4.688, 10.034, 8.028], [3.706, 9.376, 10.576], [1.148, 6.72, 12.265], [0.773, 8.254, 10.228], [3.647, 0.777, 12.389], [10.065, 7.369, 8.008], [2.804, 2.816, 5.408], [7.881, 3.848, 8.604], [4.885, 1.179, 10.12], [7.906, 1.194, 12.045], [1.689, 9.894, 7.419], [1.978, 3.761, 7.685], [10.222, 4.558, 11.816], [6.878, 6.987, 10.219], [3.549, 8.567, 6.139], [7.71, 10.076, 8.075], [3.449, 9.657, 12.197], [1.04, 5.383, 11.389], [2.926, 2.761, 8.554], [8.186, 3.61, 5.389], [1.425, 3.113, 6.3], [6.192, 9.446, 10.21], [8.575, 9.062, 13.38], [8.547, 0.164, 13.083], [7.279, 8.422, 10.796], [8.569, 2.632, 12.354], [6.312, 1.217, 12.334], [0.788, 8.25, 11.874], [9.304, 6.249, 5.646], [7.235, 2.443, 6.064], [7.643, 9.903, 6.465], [7.726, 0.898, 5.773], [8.827, 3.485, 9.858], [2.407, 4.605, 11.781], [0.268, 4.088, 5.729], [0.856, 7.983, 5.83], [8.29, 4.868, 24.558], [9.446, 6.252, 16.194], [1.745, 3.116, 24.182], [3.037, 3.095, 18.861], [8.287, 1.369, 24.554], [0.274, 10.117, 22.797], [9.66, 8.366, 23.084], [9.758, 8.402, 20.989], [5.99, 6.654, 15.638], [0.272, 3.118, 22.795], [6.65, 0.66, 17.708], [4.156, 1.588, 20.951], [6.537, 9.155, 17.114], [2.997, 10.124, 22.599], [6.907, 8.174, 20.564], [1.746, 10.117, 24.184], [1.746, 6.615, 24.178], [6.997, 6.616, 24.186], [9.54, 5.154, 20.988], [2.041, 3.023, 20.552], [4.412, 8.368, 23.081], [7.334, 10.28, 20.685], [3.04, 8.368, 24.55], [3.341, 10.213, 20.446], [3.469, 6.386, 20.344], [1.599, 0.949, 20.584], [6.993, 3.116, 24.183], [0.376, 3.128, 19.43], [5.774, 8.178, 18.796], [3.63, 1.516, 17.51], [0.597, 1.367, 24.61], [8.173, 2.309, 18.155], [3.04, 4.866, 24.549], [9.66, 1.367, 23.083], [0.079, 10.11, 20.045], [5.849, 8.37, 24.611], [5.522, 3.115, 22.793], [9.673, 2.774, 16.556], [5.046, 0.606, 16.377], [9.377, 1.033, 20.962], [5.485, 3.11, 20.113], [2.999, 6.618, 22.595], [5.538, 10.196, 19.467], [5.524, 6.618, 22.796], [4.407, 1.366, 23.083], [0.599, 4.869, 24.608], [9.636, 6.685, 19.006], [8.248, 10.117, 22.6], [6.995, 10.117, 24.183], [9.658, 4.867, 23.083], [8.29, 8.367, 24.556], [1.95, 8.509, 17.886], [0.599, 8.364, 24.609], [0.462, 6.67, 20.4], [7.937, 6.393, 20.161], [8.344, 8.742, 14.928], [0.594, 7.669, 16.509], [1.778, 5.102, 20.785], [7.031, 4.537, 20.041], [8.247, 6.617, 22.6], [0.274, 6.616, 22.789], [5.848, 4.866, 24.608], [2.942, 10.396, 18.467], [2.216, 2.109, 16.42], [4.411, 4.866, 23.079], [5.846, 1.366, 24.609], [2.993, 3.112, 22.596], [3.039, 1.368, 24.559], [4.388, 4.68, 20.959], [8.244, 3.12, 22.599], [4.176, 8.316, 20.89], [5.526, 10.118, 22.79], [0.19, 9.621, 18.128], [7.311, 7.004, 18.325], [3.28, 6.654, 14.366], [1.702, 8.819, 20.194], [6.239, 5.628, 16.134], [1.968, 6.748, 18.926], [8.804, 3.083, 20.238], [3.59, 8.45, 16.815], [1.068, 3.569, 17.366], [6.87, 1.762, 20.611], [5.451, 2.286, 18.292], [4.686, 6.552, 18.858], [5.014, 9.048, 15.347], [6.452, 4.6, 16.6], [3.287, 5.525, 14.618], [0.183, 6.416, 16.311], [1.048, 5.487, 16.3], [8.198, 10.134, 18.946], [8.691, 2.128, 16.961], [8.802, 8.301, 17.069], [3.341, 4.399, 14.884], [8.082, 1.217, 16.277]]}, "structure_after_r2SCAN": {"cell_angstrom": [10.5, 10.5, 30.0], "elements": "O O O Si O O Si Si O O O O O O Si O O Si Si O O O Si O O Si Si Si Si O O O Si Si O O O O O O O O O Si O Si O O O O O O Si Si Si O Si O Si O Si O O Si O Si Si O O O O O O O Hf O O O Hf O O O Hf O O O O Hf Hf Hf O Hf Hf Hf O Hf Hf O Hf O Hf Hf O O O Hf Hf O O O O O Hf O O O Hf O O O Hf Hf O Hf O Hf Hf O O O O O O O O O Hf O O O O O O O O O O O C O Dy O Dy O O O Dy O C C O O C Dy O O", "tags": "0010101110110011100001100000111101010111100011001100110001111111000011002121222112111212221121211121112122122111121222122221211111122211222212121111111111111111111111", "positions_angstrom": [[1.993, 1.491, 8.984], [4.124, 2.274, 7.587], [1.751, 9.389, 12.353], [9.264, 4.665, 6.062], [8.627, 8.927, 10.133], [5.684, 2.677, 5.555], [4.769, 10.108, 9.63], [3.856, 4.164, 11.179], [8.137, 0.929, 10.385], [8.797, 4.752, 7.617], [7.261, 8.404, 12.337], [0.97, 5.726, 9.79], [2.145, 7.383, 8.047], [10.11, 0.345, 8.739], [6.453, 5.43, 10.581], [9.884, 8.267, 12.545], [3.577, 3.607, 9.717], [0.971, 0.713, 7.976], [4.201, 2.12, 5.981], [4.209, 0.537, 5.619], [8.827, 8.846, 6.072], [4.58, 3.036, 12.071], [8.689, 10.341, 9.324], [0.707, 1.694, 6.693], [6.186, 9.282, 6.051], [2.077, 8.446, 6.814], [9.853, 7.606, 6.382], [4.667, 9.713, 6.44], [4.932, 1.488, 11.777], [4.193, 8.584, 12.985], [7.53, 4.855, 11.666], [6.569, 4.564, 9.215], [0.854, 7.152, 9.011], [8.852, 3.919, 11.425], [7.365, 2.613, 7.686], [4.922, 5.393, 11.117], [4.688, 10.034, 8.028], [3.539, 9.436, 10.452], [1.356, 6.745, 12.207], [0.751, 8.268, 10.187], [3.796, 0.597, 12.489], [10.065, 7.369, 8.008], [2.804, 2.816, 5.408], [7.881, 3.848, 8.604], [4.907, 1.145, 10.176], [7.984, 1.178, 11.987], [1.689, 9.894, 7.419], [1.978, 3.761, 7.685], [10.235, 4.642, 11.834], [6.895, 6.91, 10.184], [3.549, 8.567, 6.139], [7.71, 10.076, 8.075], [3.341, 9.578, 12.084], [1.101, 5.384, 11.388], [2.926, 2.761, 8.554], [8.186, 3.61, 5.389], [1.425, 3.113, 6.3], [6.068, 9.345, 10.171], [8.58, 8.96, 13.17], [8.714, 0.043, 12.843], [7.208, 8.382, 10.711], [8.68, 2.597, 12.325], [6.408, 1.208, 12.369], [0.796, 8.215, 11.814], [9.304, 6.249, 5.646], [7.235, 2.443, 6.064], [7.643, 9.903, 6.465], [7.726, 0.898, 5.773], [8.862, 3.516, 9.85], [2.405, 4.508, 11.783], [0.268, 4.088, 5.729], [0.856, 7.983, 5.83], [8.24, 4.16, 23.761], [9.538, 5.851, 15.33], [1.696, 2.407, 23.385], [3.009, 2.39, 18.042], [8.237, 0.66, 23.756], [0.224, 9.408, 21.999], [9.61, 7.657, 22.286], [9.788, 7.705, 20.202], [6.482, 6.032, 14.7], [0.222, 2.409, 21.998], [6.66, 0.029, 16.999], [4.134, 0.904, 20.158], [6.623, 8.51, 16.557], [2.947, 9.415, 21.802], [6.88, 7.47, 19.789], [1.696, 9.408, 23.387], [1.696, 5.906, 23.38], [6.947, 5.907, 23.388], [9.478, 4.461, 20.182], [2.016, 2.335, 19.735], [4.362, 7.66, 22.283], [7.258, 9.53, 19.913], [2.99, 7.66, 23.753], [3.341, 9.555, 19.62], [3.412, 5.647, 19.581], [1.587, 0.276, 19.799], [6.943, 2.407, 23.385], [0.355, 2.452, 18.605], [5.593, 7.438, 18.012], [3.63, 0.887, 16.636], [0.547, 0.658, 23.813], [8.215, 1.639, 17.414], [2.99, 4.157, 23.751], [9.61, 0.658, 22.286], [0.048, 9.455, 19.291], [5.799, 7.661, 23.813], [5.472, 2.406, 21.995], [9.638, 2.156, 15.757], [5.085, -0.15, 15.651], [9.389, 0.388, 20.219], [5.444, 2.418, 19.302], [2.949, 5.909, 21.797], [5.478, 9.489, 18.736], [5.475, 5.909, 21.999], [4.358, 0.657, 22.285], [0.549, 4.16, 23.811], [9.562, 5.99, 18.203], [8.198, 9.408, 21.802], [6.945, 9.408, 23.385], [9.608, 4.158, 22.286], [8.24, 7.658, 23.759], [2.011, 7.864, 17.183], [0.549, 7.655, 23.812], [0.384, 5.944, 19.599], [7.82, 5.672, 19.339], [8.321, 8.568, 14.674], [0.868, 7.031, 15.696], [1.703, 4.388, 19.998], [6.978, 3.803, 19.282], [8.197, 5.908, 21.803], [0.225, 5.907, 21.991], [5.798, 4.158, 23.81], [2.896, 9.816, 17.636], [2.219, 1.484, 15.545], [4.361, 4.158, 22.281], [5.796, 0.657, 23.812], [2.943, 2.403, 21.798], [2.989, 0.659, 23.761], [4.28, 3.9, 20.202], [8.194, 2.411, 21.801], [4.139, 7.6, 20.045], [5.476, 9.409, 21.992], [0.198, 8.903, 17.389], [7.205, 6.272, 17.544], [3.65, 6.051, 14.268], [1.724, 8.197, 19.351], [6.835, 4.985, 15.091], [1.94, 6.074, 18.165], [8.789, 2.382, 19.452], [3.98, 7.679, 16.578], [1.058, 2.913, 16.531], [6.841, 1.041, 19.728], [5.434, 1.651, 17.459], [4.761, 5.634, 18.243], [5.259, 8.299, 14.764], [7.142, 3.935, 15.442], [3.69, 4.993, 14.752], [0.287, 5.858, 15.465], [1.024, 4.819, 15.438], [8.289, 9.471, 18.266], [8.634, 1.547, 16.169], [8.823, 7.685, 16.577], [3.789, 3.936, 15.227], [7.906, 0.756, 15.463]]}, "notes_on_the_results": {"known_limit": "Where our DFT code holds a lanthanide's 4f shell in the core, it uses pslibrary's PAW files with an added f projector. That projector was set by agreement with VASP, so a repeat in VASP isn't wholly independent. "}, "run_times": ["melt and quench of 2 cells with the learned potential PET-MAD, 64 runs (166 atoms): 3,417 to 6,874 s each on 4 vCPUs (AMD EPYC, Intel Xeon).", "r²SCAN relaxation in our DFT code, 124 runs (166 atoms): 164 to 922 s each on 16 vCPUs (AMD EPYC, Intel Xeon).", "HSE06 single point in our DFT code, 4 runs (166 atoms): 474 to 797 s each on 16 vCPUs (AMD EPYC, Intel Xeon)."]}